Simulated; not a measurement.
{"material": "amorphous Si₅₉Mg₄₁ oxynitride with 21% N", "family": "silicate glasses and oxynitrides", "design": {"base": "Si", "second": "Mg", "second_percent": 41, "third": null, "third_percent": 0, "fourth": null, "fourth_percent": 0, "nitrogen": 21}, "nominal_atomic_percent": {"Mg": 16.81, "N": 12.39, "O": 46.61, "Si": 24.19}, "method": "One cell of this glass, which learned potentials quenched from the melt and DFT then relaxed. One cell's values scatter about the glass's. Springs kept the hot anions from pairing. So fast a quench leaves more disorder than a real glass has, and the composition may really crystallise or unmix. VASP then calculated the cells in r²SCAN+rVV10 at one k-point, without spin. A cell counts as relaxed if no force is over 0.15 eV/Å. A learned potential proposes how the ions follow a strain or a field, and directions in which it slides are pinned. That can leave one cell's modulus a fifth too high. The moduli are Voigt's averages, an upper bound. Neighbours are counted within 1.32 times the cation's usual distance to its three nearest anions, and their means are over the cations. The mean bond length averages each kind of bond's median. The formation energy is from the elements' crystals and molecules, whose runs had their own cutoff and k-meshes, with no correction. The electrons' responses are plain r²SCAN's. The spectrum is of independent electrons on a finer mesh, with the empty bands raised by HSE06's shift. Tauc's line is fitted where α is 30,000 to 200,000 per cm, and no gap is given where it ends well below the cells' lowest transitions. The index is at 633 nm, from ε∞ in a finite field, with that spectrum's dispersion.", "check_against_measurements": {"summary": "Against measurements on dense films and bulk glasses of oxides and oxynitrides, this method's mean error, and its root-mean-square error in a change, were: density 1% low and 5% (45 cases); Young's modulus 18% low and 21% (29 cases); index 1% high and 3% (34 cases); dielectric constant κ 3% low and 37% (76 cases); Tauc gap 13% low and 23% (31 cases, and 1 with no value). Over amorphous materials of all sorts, they were 1% high and 2% for 50 bond lengths, and 1% high and 13% for 53 coordination numbers. No formation energy or thermal conductivity was compared.", "properties": {"density": {"bar": "met", "least_change_taken_as_resolved": "12%"}, "Young's modulus": {"bar": "missed, with an error in a change of 21% (23% among films), against a bar of 11% and 64% for predicting no change", "least_change_taken_as_resolved": "26%"}, "refractive index": {"bar": "missed, with an error in a change of 4.1% among films, against a bar of 3.5% and 19% for predicting no change", "least_change_taken_as_resolved": "7%"}, "dielectric constant κ": {"bar": "missed, with an error in a change of 37% (45% among films), against a bar of 15% and 90% for predicting no change", "least_change_taken_as_resolved": "45%"}, "Tauc gap": {"bar": "missed, with an error in a change of 23%, against a bar of 9% and 39% for predicting no change", "least_change_taken_as_resolved": "26%"}, "mean bond length": {"bar": "missed, with an error in a change of 2.7% among films, against a bar of 2% and 22% for predicting no change", "least_change_taken_as_resolved": "4%"}, "mean coordination number": {"bar": "missed, with an error in a change of 13% (15% among films), against a bar of 10% and 69% for predicting no change", "least_change_taken_as_resolved": "17%"}}}, "atoms_in_the_cell": {"Mg": 16, "N": 12, "O": 46, "Si": 24}, "density_g_per_cm3": 2.851, "youngs_modulus_gpa": 125.53, "mean_coordination": 4.325, "mean_bond_length_angstrom": 1.85, "formation_energy_ev_per_atom": -2.587, "bulk_modulus_gpa": 90.736, "shear_modulus_gpa": 49.444, "failures": [], "structure_from_the_learned_potential": {"cubic_cell_side_angstrom": 10.488, "positions_angstrom": {"Mg": [[3.289, 2.141, 7.706], [0.864, 0.253, 6.82], [5.832, 1.468, 9.172], [5.407, 4.632, 7.296], [0.99, 2.51, 4.103], [7.939, 9.162, 1.006], [7.681, 7.349, 8.933], [7.014, 4.67, 3.861], [0.199, 3.015, 0.062], [8.206, 5.97, 6.347], [5.056, 7.373, 10.38], [3.462, 6.013, 5.075], [1.752, 0.23, 2.264], [6.041, 8.135, 3.039], [6.228, 0.883, 2.364], [2.703, 7.881, 2.612]], "N": [[3.311, 8.441, 7.418], [0.776, 4.642, 1.069], [2.005, 1.585, 0.498], [9.312, 1.769, 6.931], [8.7, 5.502, 2.286], [6.018, 5.262, 2.216], [3.416, 6.27, 1.178], [6.594, 1.059, 5.742], [2.087, 0.315, 8.406], [4.941, 0.983, 0.711], [2.882, 1.897, 3.472], [0.652, 8.64, 6.15]], "O": [[3.948, 3.324, 1.423], [1.053, 7.248, 0.681], [4.014, 2.632, 9.388], [4.67, 0.379, 7.963], [5.528, 2.494, 3.553], [3.814, 4.598, 3.584], [8.582, 7.712, 7.132], [0.162, 1.097, 3.01], [3.984, 10.406, 5.199], [9.148, 8.274, 10.161], [6.029, 9.942, 3.725], [9.332, 4.467, 6.238], [7.667, 0.691, 9.148], [1.212, 9.134, 3.368], [10.303, 1.35, 9.481], [0.893, 7.942, 8.699], [9.122, 3.623, 8.822], [0.794, 9.736, 0.199], [3.832, 9.207, 9.926], [8.835, 10.001, 5.552], [4.249, 2.335, 5.814], [8.126, 0.571, 1.883], [2.135, 5.409, 9.41], [6.424, 3.19, 8.359], [5.712, 7.726, 8.538], [5.787, 8.937, 1.11], [7.476, 4.249, 0.108], [8.534, 1.901, 4.168], [6.351, 3.922, 5.573], [9.914, 7.289, 4.218], [3.366, 9.587, 1.965], [6.977, 6.768, 0.211], [3.408, 4.199, 7.325], [2.018, 6.984, 4.35], [7.556, 6.387, 4.565], [9.741, 9.936, 7.924], [9.361, 2.939, 1.746], [1.789, 6.19, 6.946], [0.924, 3.655, 7.74], [7.949, 8.097, 2.616], [0.182, 4.152, 3.727], [4.826, 6.345, 6.439], [4.467, 7.06, 3.457], [5.784, 8.788, 6.125], [7.338, 5.508, 8.121], [1.802, 1.516, 5.768]], "Si": [[8.332, 1.09, 5.593], [5.784, 2.472, 5.255], [1.711, 7.788, 7.319], [9.063, 0.859, 8.469], [4.93, 7.796, 7.131], [7.548, 4.139, 8.986], [1.289, 0.577, 9.861], [7.289, 5.493, 1.158], [4.455, 9.871, 0.836], [3.207, 1.307, 4.995], [8.597, 6.867, 3.397], [9.174, 1.543, 2.639], [0.273, 8.262, 10.174], [4.441, 5.753, 2.429], [5.617, 10.132, 5.263], [3.977, 3.057, 2.996], [1.871, 5.79, 0.52], [3.513, 9.859, 8.421], [9.806, 3.45, 7.31], [0.836, 8.05, 4.464], [3.641, 2.111, 0.351], [10.105, 4.433, 2.275], [9.461, 8.926, 6.646], [2.076, 4.863, 7.895]]}}, "structure_relaxed_by_dft": {"cubic_cell_side_angstrom": 10.463, "positions_angstrom": {"Mg": [[3.288, 2.129, 7.678], [0.848, 0.252, 6.805], [5.813, 1.462, 9.151], [5.401, 4.619, 7.292], [0.987, 2.512, 4.098], [7.918, 9.155, 0.998], [7.658, 7.324, 8.922], [7.026, 4.646, 3.856], [0.191, 3.013, 0.053], [8.151, 5.959, 6.332], [5.037, 7.362, 10.354], [3.484, 6.004, 5.056], [1.74, 0.232, 2.252], [6.047, 8.134, 3.05], [6.215, 0.895, 2.353], [2.711, 7.868, 2.608]], "N": [[3.307, 8.411, 7.397], [0.786, 4.626, 1.059], [1.992, 1.59, 0.497], [9.276, 1.772, 6.918], [8.678, 5.487, 2.275], [6.001, 5.205, 2.225], [3.414, 6.265, 1.183], [6.574, 1.058, 5.748], [2.075, 0.308, 8.385], [4.926, 0.994, 0.708], [2.875, 1.887, 3.454], [0.649, 8.612, 6.136]], "O": [[3.923, 3.332, 1.42], [1.046, 7.225, 0.682], [3.999, 2.636, 9.357], [4.658, 0.383, 7.937], [5.514, 2.489, 3.546], [3.795, 4.592, 3.589], [8.553, 7.684, 7.119], [0.157, 1.092, 3.018], [3.962, 10.37, 5.193], [9.117, 8.239, 10.137], [6.015, 9.941, 3.717], [9.304, 4.472, 6.225], [7.64, 0.669, 9.146], [1.206, 9.119, 3.355], [10.27, 1.352, 9.457], [0.884, 7.913, 8.679], [9.115, 3.628, 8.811], [0.776, 9.715, 0.201], [3.824, 9.184, 9.902], [8.812, 9.975, 5.53], [4.231, 2.329, 5.792], [8.106, 0.573, 1.867], [2.157, 5.406, 9.383], [6.421, 3.158, 8.323], [5.704, 7.72, 8.524], [5.784, 8.924, 1.109], [7.445, 4.21, 0.115], [8.496, 1.908, 4.156], [6.341, 3.92, 5.565], [9.905, 7.256, 4.196], [3.354, 9.569, 1.956], [6.937, 6.728, 0.213], [3.413, 4.182, 7.297], [2.037, 6.978, 4.342], [7.532, 6.379, 4.543], [9.712, 9.911, 7.903], [9.348, 2.934, 1.734], [1.779, 6.168, 6.923], [0.926, 3.646, 7.723], [7.945, 8.092, 2.603], [0.179, 4.154, 3.726], [4.836, 6.322, 6.424], [4.479, 7.051, 3.445], [5.783, 8.763, 6.105], [7.308, 5.488, 8.113], [1.788, 1.512, 5.758]], "Si": [[8.305, 1.089, 5.58], [5.77, 2.469, 5.247], [1.709, 7.767, 7.299], [9.031, 0.854, 8.454], [4.925, 7.776, 7.114], [7.532, 4.113, 8.969], [1.279, 0.58, 9.838], [7.26, 5.458, 1.162], [4.449, 9.856, 0.832], [3.189, 1.298, 4.976], [8.583, 6.852, 3.38], [9.149, 1.545, 2.63], [0.267, 8.238, 10.15], [4.44, 5.735, 2.429], [5.601, 10.115, 5.259], [3.964, 3.055, 2.99], [1.882, 5.775, 0.518], [3.502, 9.834, 8.395], [9.784, 3.447, 7.291], [0.84, 8.031, 4.453], [3.627, 2.118, 0.347], [10.091, 4.43, 2.264], [9.434, 8.895, 6.628], [2.082, 4.85, 7.873]]}}, "run_times": ["melt and quench on the learned potential PET-MAD-S 1.6 (with VASP's single points, to correct its pressure), 6 runs (95 to 100 atoms): 4,976 to 5,059 s each on 4 vCPUs (AMD EPYC).", "r²SCAN+rVV10 relaxation in VASP, 6 runs (95 to 100 atoms): 266 to 344 s each on 16 vCPUs (AMD EPYC).", "r²SCAN response to a field in VASP, 4 runs (95 to 100 atoms): 356 to 996 s each on 16 vCPUs (AMD EPYC, Intel Xeon).", "r²SCAN+rVV10 force constants in VASP, 4 runs (95 to 100 atoms): 334 to 1,043 s each on 16 vCPUs (AMD EPYC, Intel Xeon).", "r²SCAN+rVV10 elastic constants in VASP, 6 runs (95 to 100 atoms): 812 to 981 s each on 16 vCPUs (AMD EPYC, Intel Xeon).", "HSE06 levels in VASP, 4 runs (95 to 100 atoms): 80 to 234 s each on 16 vCPUs (AMD EPYC, Intel Xeon).", "r²SCAN optical spectrum in VASP, 4 runs (95 to 100 atoms): 300 to 499 s each on 16 vCPUs (AMD EPYC, Intel Xeon)."]}